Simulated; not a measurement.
{"material": "amorphous SiO₂/largely crystalline HfO₂ with an oxide layer of 50% B and 50% Bi", "family": "dipole layers between amorphous silica and largely crystalline hafnia", "design": {"dopant": "Bi", "codopant": "B", "share": 50}, "added_cations_1e14_per_cm2": {"B": 3.63, "Bi": 3.63}, "method": "Learned potentials made this structure. NEP89 quenched the two films, and PET-MAD relaxed them, and then, with every mass set to 25 u, melted the middle of the stack at 5000 K, held it at 3200 K for 4.5 ps, cooled it to 1400 K in 9 ps and then to 100 K, and relaxed it. r²SCAN at 500 eV (PAW, Γ point, dipole correction) then relaxed it for up to 12 steps, towards 0.12 eV/Å. Atoms tagged 0 stayed where the potentials put them, and those tagged 2 moved as one body. The undoped stacks' and crystalline oxides' values were calculated beforehand in the DFT code, with the same PAW files. A threshold shift is the vacuum step of a blank, which is the same stack with a layer of HfO₂, less this stack's.", "check_against_measurements": "This method missed its check: for six elements, differences between mean shifts were 0.32 V off, where 0.25 was allowed and predicting no change gives 0.44. That supports a large change's direction, and not its size. The other quantities are unchecked. No measured shift was compared for B. No measured shift was compared for Bi.", "limits": "There is no silicon channel, gate metal or fixed charge, and the layer was put at the interface by hand. The potentials have no explicit long-range electrostatics. PET-MAD's energies favour large dipoles more than r²SCAN's do, so it probably exaggerates differences between layers. The slab's free faces can set its gap. The melt's height is fixed by an assumed volume for each oxide, which the added thickness mostly repeats.", "note": "This is one small glass. Its step scatters from glass to glass by 0.6 to 1.2 V, depending on the layer, so only the mean of many is a prediction. A state's shares are as the DFT code divides it among the atoms, and another division would give other shares.", "zero_of_the_shifts": "The blank only adds HfO₂ to HfO₂, which should shift nothing, yet its vacuum step lies 0.26 ± 0.05 V from that of the stack with no layer, for an unknown cause. So the zero of these shifts is unsure by about that much, and those from the blank were mostly more negative than the measured ones.", "threshold_shift_of_all_cells_V": {"mean": -0.601, "standard_error": 0.066, "cells": 128, "mean_from_the_stack_with_no_layer": -0.336}, "r2SCAN": {"vacuum_step_hafnia_less_silica_eV": -1.178, "slab_gap_eV": 4.131, "highest_filled_state_shares": {"Si": 0.0, "O": 0.79, "Hf": 0.03, "B": 0.02, "Bi": 0.15}, "lowest_empty_state_shares": {"Si": 0.0, "O": 0.39, "Hf": 0.6, "B": 0.0, "Bi": 0.0}, "threshold_shift_V": -0.905, "largest_force_left_eV_per_angstrom": 0.049, "dopants": {"B": {"effective_coordination_number": 2.98, "oxygen_bond_angstrom": 1.367, "share_of_its_oxygens_on_Si": 0.2, "share_of_its_oxygens_on_Hf": 0.4}, "Bi": {"effective_coordination_number": 3.75, "oxygen_bond_angstrom": 2.181, "share_of_its_oxygens_on_Si": 0.14, "share_of_its_oxygens_on_Hf": 0.71}}, "Si_O_Si_bridges": 45, "oxygens_on_one_Si": 6, "O_O_bonds": 0}, "structure_from_the_learned_potentials": {"cell_angstrom": [10.5, 10.5, 29.0], "elements": "Si Si Si O O Si O Si O O O O O Si O Si O Si O O O Si O O Si O O O O O Si Si Si O Si Si O Si O O O O Si O Si O O O O O Si Si O O O Si Si O O O Si O O Si O O O O O O O O Hf O O O Hf O O O O O O O O O O O Hf Hf O O O O Hf O Hf Hf Hf Hf Hf O O O O Hf O Hf O Hf Hf O O O O Hf O O Hf O Hf Hf Hf O O Hf Hf O Hf Hf O O O O Hf O O O O O O O O O O O O O O B O B O B O Bi O Bi Bi B O O O Bi", "tags": "10000010011110101010001000001111110011000001101000111111111011110110100012221221221222211111122111212121121212221121112221122111221221211122122111111111111111111111", "positions_angstrom": [[4.384, 6.036, 11.724], [4.351, 6.326, 8.743], [2.448, 8.462, 7.894], [2.838, 4.144, 6.054], [7.627, 9.33, 5.196], [5.653, 1.527, 7.644], [5.3, 0.557, 8.885], [7.677, 0.293, 5.891], [6.146, 0.677, 6.324], [9.943, 3.751, 10.06], [7.637, 7.359, 12.291], [3.828, 6.331, 10.253], [4.379, 7.427, 12.6], [7.079, 5.138, 5.997], [7.72, 9.829, 11.346], [1.261, 4.443, 6.304], [2.033, 4.039, 10.244], [0.442, 7.311, 6.245], [4.186, 9.06, 10.587], [1.574, 8.473, 6.511], [0.241, 3.421, 5.503], [9.214, 2.897, 5.819], [7.272, 8.302, 16.38], [8.537, 1.519, 5.16], [8.112, 7.9, 5.826], [5.745, 7.101, 8.585], [7.882, 7.853, 7.447], [10.353, 6.924, 7.696], [0.607, 4.204, 12.37], [10.249, 10.272, 11.83], [0.095, 7.549, 9.21], [9.174, 10.07, 10.587], [7.484, 6.032, 11.43], [0.381, 6.149, 9.992], [7.291, 6.694, 8.436], [4.309, 4.074, 6.733], [6.201, 9.116, 13.589], [7.508, 8.914, 12.692], [3.362, 9.729, 8.242], [4.557, 2.524, 7.045], [8.149, 4.062, 5.435], [8.451, 0.153, 7.309], [8.473, 1.536, 8.177], [9.544, 8.637, 9.836], [4.046, 10.338, 9.575], [7.405, 5.312, 7.588], [1.453, 8.413, 9.162], [3.285, 7.091, 7.808], [7.002, 2.208, 8.247], [9.685, 7.836, 5.392], [3.492, 8.733, 12.032], [9.658, 3.795, 11.669], [7.878, 6.392, 9.894], [3.365, 4.888, 12.322], [10.268, 0.653, 14.486], [10.21, 9.921, 13.448], [3.6, 1.206, 12.146], [9.039, 0.874, 9.605], [3.362, 10.187, 12.773], [4.376, 4.826, 8.167], [2.122, 3.878, 11.854], [5.927, 5.5, 11.594], [2.496, 2.404, 12.446], [0.701, 4.614, 9.486], [0.984, 4.418, 7.924], [3.415, 0.994, 10.525], [2.027, 8.022, 12.094], [9.368, 2.627, 7.417], [1.36, 6.501, 13.808], [7.318, 6.586, 5.262], [1.026, 5.926, 5.666], [5.529, 4.662, 5.807], [0.898, 10.136, 19.36], [3.82, 6.415, 22.017], [6.308, 1.168, 23.777], [3.82, 9.914, 22.019], [9.16, 4.837, 18.355], [6.35, 6.415, 21.82], [1.103, 6.411, 21.841], [5.142, 4.666, 20.147], [6.307, 4.666, 23.774], [3.508, 1.161, 23.837], [5.033, 1.184, 20.208], [8.747, 8.163, 23.84], [1.062, 4.661, 23.797], [6.307, 8.171, 23.77], [9.077, 2.908, 22.025], [4.089, 1.223, 16.574], [6.776, 10.093, 19.739], [1.192, 6.33, 19.626], [5.492, 6.451, 18.042], [0.182, 6.089, 17.966], [4.302, 8.128, 16.206], [6.349, 9.922, 21.816], [2.359, 6.412, 23.42], [8.948, 2.803, 15.312], [5.91, 7.828, 15.141], [8.051, 4.828, 14.948], [10.195, 1.16, 22.32], [10.438, 1.717, 16.304], [7.6, 9.913, 23.405], [2.198, 4.391, 19.422], [1.104, 9.913, 21.839], [1.632, 2.552, 15.95], [5.242, 2.616, 18.014], [2.359, 2.91, 23.42], [7.591, 1.382, 19.545], [10.192, 4.66, 22.323], [6.376, 5.947, 14.725], [7.6, 6.412, 23.407], [2.359, 9.912, 23.421], [9.076, 9.911, 22.023], [0.399, 8.222, 19.945], [2.925, 6.811, 18.737], [6.352, 2.911, 21.817], [0.851, 2.902, 19.704], [4.975, 1.792, 12.742], [10.321, 4.707, 20.22], [7.6, 2.909, 23.406], [3.507, 8.162, 23.836], [4.938, 4.664, 22.301], [6.384, 2.864, 19.741], [6.524, 6.252, 19.713], [1.104, 2.906, 21.838], [3.823, 2.913, 22.021], [4.351, 8.175, 18.173], [3.914, 0.798, 18.518], [5.465, 9.946, 18.228], [4.937, 8.166, 22.299], [4.94, 1.164, 22.3], [0.911, 4.647, 15.243], [1.063, 8.163, 23.797], [8.746, 4.659, 23.838], [8.374, 9.324, 19.049], [10.193, 8.162, 22.322], [2.849, 9.563, 18.756], [10.385, 1.142, 20.256], [0.174, 0.109, 17.554], [1.064, 1.164, 23.797], [8.75, 1.159, 23.839], [7.637, 4.403, 19.654], [9.077, 6.412, 22.028], [3.506, 4.664, 23.835], [8.264, 6.706, 18.854], [9.632, 5.968, 14.554], [0.753, 8.784, 13.914], [7.95, 4.833, 16.847], [9.133, 2.406, 12.226], [7.033, 3.601, 13.613], [1.956, 3.862, 15.669], [8.74, 9.264, 13.684], [1.352, 7.745, 13.272], [8.577, 4.984, 11.969], [5.091, 2.116, 16.681], [10.188, 3.024, 18.008], [4.95, 3.545, 14.072], [5.898, 2.548, 15.702], [9.048, 8.175, 17.472], [3.838, 4.848, 18.073], [0.47, 5.732, 14.542], [2.166, 1.502, 19.149], [3.212, 4.322, 15.874], [5.504, 8.113, 20.102], [7.943, 1.702, 13.79]]}, "structure_after_r2SCAN": {"cell_angstrom": [10.5, 10.5, 29.0], "elements": "Si Si Si O O Si O Si O O O O O Si O Si O Si O O O Si O O Si O O O O O Si Si Si O Si Si O Si O O O O Si O Si O O O O O Si Si O O O Si Si O O O Si O O Si O O O O O O O O Hf O O O Hf O O O O O O O O O O O Hf Hf O O O O Hf O Hf Hf Hf Hf Hf O O O O Hf O Hf O Hf Hf O O O O Hf O O Hf O Hf Hf Hf O O Hf Hf O Hf Hf O O O O Hf O O O O O O O O O O O O O O B O B O B O Bi O Bi Bi B O O O Bi", "tags": "10000010011110101010001000001111110011000001101000111111111011110110100012221221221222211111122111212121121212221121112221122111221221211122122111111111111111111111", "positions_angstrom": [[4.36, 6.081, 11.721], [4.351, 6.326, 8.743], [2.448, 8.462, 7.894], [2.838, 4.144, 6.054], [7.627, 9.33, 5.196], [5.653, 1.527, 7.644], [5.309, 0.557, 8.881], [7.677, 0.293, 5.891], [6.146, 0.677, 6.324], [9.923, 3.784, 10.056], [7.621, 7.403, 12.278], [3.811, 6.359, 10.246], [4.356, 7.47, 12.602], [7.079, 5.138, 5.997], [7.728, 9.862, 11.308], [1.261, 4.443, 6.304], [2.018, 4.046, 10.244], [0.442, 7.311, 6.245], [4.221, 9.093, 10.586], [1.574, 8.473, 6.511], [0.241, 3.421, 5.503], [9.214, 2.897, 5.819], [7.204, 8.428, 16.291], [8.537, 1.519, 5.16], [8.112, 7.9, 5.826], [5.745, 7.101, 8.585], [7.882, 7.853, 7.447], [10.353, 6.924, 7.696], [0.583, 4.214, 12.378], [10.256, 10.335, 11.805], [0.097, 7.56, 9.208], [9.187, 10.098, 10.572], [7.468, 6.069, 11.428], [0.392, 6.166, 9.991], [7.291, 6.694, 8.436], [4.309, 4.074, 6.733], [6.192, 9.203, 13.525], [7.514, 8.964, 12.661], [3.362, 9.729, 8.242], [4.557, 2.524, 7.045], [8.149, 4.062, 5.435], [8.451, 0.153, 7.309], [8.473, 1.536, 8.177], [9.553, 8.658, 9.828], [4.046, 10.353, 9.565], [7.405, 5.312, 7.588], [1.454, 8.423, 9.156], [3.285, 7.091, 7.808], [7.002, 2.208, 8.247], [9.685, 7.836, 5.392], [3.505, 8.794, 12.024], [9.635, 3.825, 11.664], [7.882, 6.406, 9.892], [3.324, 4.943, 12.315], [10.189, 0.774, 14.457], [10.196, 10.032, 13.432], [3.608, 1.255, 12.115], [9.063, 0.897, 9.589], [3.401, 10.246, 12.762], [4.376, 4.826, 8.167], [2.097, 3.907, 11.853], [5.905, 5.551, 11.58], [2.492, 2.436, 12.427], [0.693, 4.63, 9.483], [0.984, 4.418, 7.924], [3.401, 1.015, 10.498], [2.022, 8.13, 12.056], [9.368, 2.627, 7.417], [1.272, 6.642, 13.75], [7.318, 6.586, 5.262], [1.026, 5.926, 5.666], [5.529, 4.662, 5.807], [0.838, 10.348, 19.29], [3.772, 6.631, 21.942], [6.26, 1.384, 23.701], [3.772, 10.13, 21.944], [9.101, 5.025, 18.27], [6.302, 6.631, 21.745], [1.055, 6.627, 21.766], [5.076, 4.879, 20.065], [6.259, 4.882, 23.699], [3.46, 1.377, 23.762], [4.968, 1.391, 20.137], [8.699, 8.378, 23.765], [1.014, 4.877, 23.722], [6.259, 8.387, 23.695], [9.029, 3.124, 21.95], [3.974, 1.455, 16.52], [6.696, 10.289, 19.656], [1.119, 6.544, 19.544], [5.43, 6.655, 17.966], [0.1, 6.318, 17.894], [4.23, 8.285, 16.117], [6.301, 10.138, 21.741], [2.311, 6.628, 23.345], [8.881, 2.944, 15.246], [5.84, 7.919, 15.071], [7.99, 4.951, 14.869], [10.147, 1.376, 22.245], [10.379, 1.907, 16.237], [7.552, 10.129, 23.329], [2.134, 4.614, 19.358], [1.056, 10.129, 21.764], [1.556, 2.742, 15.817], [5.18, 2.819, 17.947], [2.311, 3.126, 23.345], [7.51, 1.58, 19.45], [10.144, 4.875, 22.247], [6.29, 6.029, 14.667], [7.552, 6.628, 23.332], [2.311, 10.128, 23.346], [9.028, 10.126, 21.948], [0.336, 8.437, 19.883], [2.847, 7.02, 18.632], [6.304, 3.127, 21.742], [0.792, 3.107, 19.636], [4.983, 1.869, 12.679], [10.251, 4.918, 20.136], [7.552, 3.125, 23.331], [3.459, 8.378, 23.761], [4.89, 4.88, 22.226], [6.323, 3.064, 19.666], [6.46, 6.46, 19.634], [1.056, 3.122, 21.763], [3.775, 3.129, 21.946], [4.278, 8.381, 18.076], [3.846, 0.996, 18.459], [5.396, 10.149, 18.134], [4.889, 8.382, 22.223], [4.892, 1.38, 22.225], [0.804, 4.869, 15.268], [1.015, 8.379, 23.722], [8.698, 4.875, 23.763], [8.283, 9.502, 18.972], [10.145, 8.378, 22.247], [2.779, 9.766, 18.662], [10.326, 1.357, 20.179], [0.106, 0.311, 17.496], [1.016, 1.38, 23.722], [8.702, 1.374, 23.764], [7.57, 4.6, 19.555], [9.029, 6.628, 21.953], [3.458, 4.88, 23.76], [8.2, 6.894, 18.764], [9.535, 6.159, 14.498], [0.8, 8.956, 13.894], [7.894, 4.98, 16.762], [9.074, 2.442, 12.2], [6.965, 3.687, 13.552], [1.876, 4.07, 15.608], [8.753, 9.313, 13.644], [1.335, 7.89, 13.236], [8.567, 5.027, 11.977], [5.025, 2.292, 16.633], [10.153, 3.23, 17.919], [4.904, 3.61, 14.023], [5.874, 2.644, 15.654], [8.986, 8.362, 17.396], [3.771, 5.054, 18.005], [0.371, 5.921, 14.513], [2.113, 1.708, 19.107], [3.134, 4.522, 15.799], [5.444, 8.324, 20.017], [7.863, 1.779, 13.765]]}, "run_times": ["melt and quench of 2 cells with the learned potential PET-MAD, 64 runs (164 atoms): 2,165 to 8,249 s each on 4 vCPUs (AMD EPYC, Intel Xeon).", "r²SCAN relaxation, 128 runs (164 atoms): 113 to 926 s each on 16 vCPUs (AMD EPYC, Intel Xeon).", "HSE06 single point, 4 runs (164 atoms): 850 to 1,168 s each on 16 vCPUs (Intel Xeon)."]}